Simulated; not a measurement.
{"formula": "Sr3Ge3Si", "space_group": "C2/m", "property": "Bader charges", "method": {"name": "r²SCAN, with Bader's analysis of the density", "program": "our DFT code", "known_error": "In our tests on over 100 crystals, our DFT code's and VASP's mean charges of an element differed by 0.01 e in the median, and by about 0.3 e at most, in perchlorates, where our DFT code's match a calculation with all the electrons."}, "notes": ["Sites are numbered by element in the order of the structure's list, and are given only where an element's atoms differ by 0.05 e or more.", "A Bader charge is not an oxidation state: in a salt it's usually smaller, and in an alloy it also counts how the atoms share the space.", "Our own script averages the atoms' charges, and gives any maximum of the density on a bond between two like atoms of a non-metal or metalloid to those atoms.", "Electrons between the atoms, as in an electride, count as an atom's unless the density has a maximum there."], "values": {"mean_charges_e": {"Sr": 1.31, "Ge": -1.13, "Si": -0.54}, "charges_of_unlike_sites_e": {"Ge1": -0.79, "Ge2": -1.28, "Ge3": -1.31}, "mean_basin_volumes_Å3": {"Sr": 21.1, "Ge": 32.8, "Si": 24.4}}, "structure": {"cell": {"a": 11.667, "b": 4.765, "c": 14.275, "beta": 110.42}, "sites": [["Sr", "4i", 0.019, 0, 0.3843], ["Sr", "4i", 0.1033, 0, 0.9213], ["Sr", "4i", 0.237, 0, 0.2323], ["Ge", "4i", 0.3141, 0, 0.459], ["Ge", "4i", 0.3979, 0, 0.9231], ["Ge", "4i", 0.4709, 0, 0.7676], ["Si", "4i", 0.2684, 0, 0.6163]], "relaxed_in": "r²SCAN", "starting_structure": "a calculated one from the Alexandria database"}, "ground_state": {"method": "r²SCAN", "program": "our DFT code", "energy_above_hull_meV_per_atom": 76, "magnetic_order": "none"}, "run_times": {"this_property": ["Our DFT code, r²SCAN single point with Bader charges (14 atoms, 288 k-points): 25 s on 16 vCPUs (AMD EPYC)."]}}